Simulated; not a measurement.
{"formula": "InSe", "space_group": "R3m", "property": "relaxed structure and ground state", "method": {"name": "AM05", "program": "VASP 6.6.1", "in_general": "The crystal is relaxed with density functional theory in VASP, a plane-wave PAW code, using AM05, a GGA functional, with spin. DFT starts from a learned potential's guess (PET-MAD or PET-OMat) where that lies near the starting structure, and from the starting structure too where the guess goes far. A few collinear magnetic orders are tried wherever a moment survives, and the relaxation keeps the starting symmetry unless such an order lowers it. All this is at 0 K, for perfectly ordered crystals, without zero-point energy, spin–orbit coupling, a Hubbard U or long-range dispersion forces. VASP gives the energies, forces and stresses, and our own optimiser moves the atoms and the cell, with the stress corrected for the finite cutoff."}, "caution": "Some of these results are doubtful; see the notes after them.", "structure": {"cell": {"a": 4.021, "c": 39.522}, "sites": [["In", "3a", 0, 0, 0], ["In", "3a", 0, 0, 0.0704], ["Se", "3a", 0, 0, 0.3012], ["Se", "3a", 0, 0, 0.4358]], "relaxed_in": "AM05", "starting_structure": "a calculated one from the Materials Project", "before_relaxation": {"space_group": "R3m", "cell": {"a": 4.047, "c": 25.826}, "sites": [["In", "3a", 0, 0, 0], ["In", "3a", 0, 0, 0.1085], ["Se", "3a", 0, 0, 0.2845], ["Se", "3a", 0, 0, 0.4906]]}}, "values": {"volume_Å3_per_atom": 46.12, "density_g_per_cm3": 3.49, "formation_energy_eV_per_atom": -0.509, "band_gap_eV": 1.55, "least_direct_gap_eV": 1.62, "magnetic_order": "none"}, "notes_on_the_results": {"notes": ["Relaxed InSe: space group R3m, 4 atoms in the primitive cell, 46.12 Å³ per atom, 3.49 g/cm³", "Neighbours: In1 has 3 Se at 2.65 Å and 1 In at 2.78 Å [InSe₃, with angles of 99°]. In2 has 3 Se at 2.65 Å and 1 In at 2.78 Å [InSe₃, with angles of 99°]. Se1 has 3 In at 2.65 Å. Se2 has 3 In at 2.65 Å.", "The strongest bonds, judged by their lengths, form layers.", "DFT ends in this structure from a learned potential's guess, which lay near the starting structure.", "Formation energy: −0.509 eV per atom, from tetragonal In (space group I4/mmm) and trigonal Se (space group P3_121).", "Magnetism: no moments survive from a start with parallel spins.", "Band gap (AM05): 1.55 eV, indirect, from a point near k = (0.1, 0.08, 1.33) to the zone-boundary point k = (0, 0, 1.5). At their nearest, the two edges' k-points lie 0.28 Å⁻¹ apart. The least direct gap is 1.62 eV, at the zone-boundary point k = (0, 0, 1.5). Here k is in the reciprocal axes of the conventional cell."], "on_the_method": {"caveats": ["Its layers, chains or molecules are all but unbound in this functional, so its volume probably depends on where the relaxation stopped."]}}, "run_times": {"this_calculation": ["VASP, AM05 single point (4 atoms, 49 k-points, spin-polarised, light settings): 14 s on 16 vCPUs (Intel Xeon).", "The learned potential PET-OMat, finite-difference Hessian to precondition DFT's relaxation, 4 runs (4 atoms): 9 to 11 s each on 4 vCPUs (Intel Xeon), summing to 40 s.", "VASP, AM05 relaxation, 4 runs (4 atoms): from 1.9 min (49 k-points, 8 steps) to 4.2 min (128 k-points, 3 steps) on 16 vCPUs, summing to 12 min.", "VASP, AM05 single point with band energies (4 atoms, 64 k-points, bands at 60 k-points): 31 s on 16 vCPUs (Intel Xeon).", "Together these used 3.5 vCPU-hours."]}}